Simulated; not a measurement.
{"formula": "Bi4Si3O12", "space_group": "I-43d", "property": "the elastic constants, and the bulk, shear and Young's moduli", "method": {"name": "small strains, starting from the crystal as relaxed in PBE+D3", "program": "our DFT code", "run_in": "PBE+D3", "as_run": ["Our DFT code strained the relaxed crystal, in PBE+D3."], "in_general": "The cell is strained slightly along each independent direction, its atoms are relaxed, and the elastic constants are read from the stresses, in the ground state's own method and magnetic order. The moduli are Hill's means for a dense polycrystal at 0 K. They say how a perfect crystal gives at first, and nothing of when it yields or breaks. Our DFT code, VASP or ABINIT gives the forces and stresses, and our own scripts fit the constants to them. Outside our DFT code they also relax the atoms, and they correct VASP's stress for its cutoff."}, "notes": ["Our DFT code strained the relaxed crystal, in PBE+D3."], "structure": {"cell": {"a": 10.32}, "sites": [["Bi", "16c", 0.0818, 0.0818, 0.0818], ["Si", "12a", 0.375, 0, 0.25], ["O", "48e", 0.0387, 0.1194, 0.69]], "relaxed_in": "PBE+D3", "starting_structure": "a measured one from the Crystallography Open Database"}, "values": {"bulk_modulus_in_GPa": 66, "shear_modulus_in_GPa": 53, "Young's_modulus_in_GPa": 125}, "notes_on_the_results": {"notes": ["Elastic constants in GPa (atoms relaxed under strains of about 1%): C₁₁ = 143, C₁₂ = 27.4, C₄₄ = 49.8.", "A polycrystal, by Hill's mean: bulk modulus 65.8 GPa, shear modulus 52.8 GPa, Young's modulus 125 GPa, Poisson's ratio 0.18."]}, "run_times": {"this_calculation": ["Our DFT code, PBE+D3 relaxation in a fixed cell for the elastic constants, 3 runs (38 atoms, 32 k-points): from 13 s (2 steps) to 62 s (8 steps) on 16 vCPUs, summing to 1.9 min."]}}